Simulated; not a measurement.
{"property": "adsorption energy", "adsorbate": "RuO4", "adsorbate_name": "ruthenium tetroxide", "adsorbate_formula": "O4Ru", "surface": "bare RuAl(110)", "series": ["Adsorption of compounds of Ru on bare RuAl(110), changing the ligands", "Adsorption of RuO4 on bare silicides and aluminides, changing the compound"], "definition": "The energy of the slab with one adsorbate, less those of the relaxed clean slab and the free adsorbate, so that a negative one means binding. It has no zero-point, thermal or spin–orbit term.", "method": "Plane-wave PAW DFT, with a dipole correction and Gaussian smearing of 0.2 eV, extrapolated to none. r²SCAN+rVV10 relaxed the slabs at a cutoff of 570 eV with a shifted 2×2 mesh, and their energies are single points with a Γ-centred 3×3 mesh. rev-vdW-DF2 and vdW-DF2 each relaxed the lowest structure and its references again, with no search of its own (so a looser form may be lower in it) and with the slab scaled to its own lattice, at 510 eV (570 for vdW-DF2). The free adsorbate is in a box, at Γ with 0.01 eV of smearing. The DFT code's cutoffs are the middle of a smooth edge, and its single points have its search for lower electronic states. The slab's runs have no spin, though r²SCAN+rVV10 would lower the clean one's free energy at this smearing by 0.04 eV by making it magnetic, which is probably an artefact.", "slab": "The slab was cut from the bulk crystal, with 4 atomic layers. The lowest 2 are held at the bulk's places. Its cell has 32 Ru and 32 Al, and one adsorbate on one side, which is 1.00 per nm².", "search": "The learned potential PET-MAD with D3 and another learned potential proposed poses from 208 starts and 48 further moves. DFT took a few steps in 12 trials, and went on to relax 5. The search was for the whole molecule, and didn't look for its reactions, whose products may lie much lower. Starts were put in contact, so a barrier may lie between the gas and a structure here.", "known_errors": "Against 16 measured energies of NH₃ and small organic molecules on Cu, Ag, Au and Pt, r²SCAN+rVV10 failed our check. It missed them by 0.22 eV on average (31% of their mean), always binding too strongly, and changes between like cases by 0.22 eV (42%). The other methods' errors in the energies were 11% in rev-vdW-DF2, 34% in vdW-DF2 and 55% in RPBE (4 cases). None of those adsorbates had Ru. Against the RPA on its own structures, on Cu, Ru, Mo and TiN, r²SCAN+rVV10 bound molecules more strongly by 0.42 eV on average (44%, in 38 cases), and atoms and radicals by 0.45 eV (12%, in 17). rev-vdW-DF2 did so by 21% and 13%. In 70 random cases, two searches that were at least as thorough as this one differed by over 0.05 eV in five (by up to 1.2 eV, or about 50%), and in a sixth only one of them found a minimum with the molecule whole. So a lower structure is missed in a few per cent or more. In 25 cases, 1.3 to 2 times the area moved the energy by 0.02 eV on average (1%), and 0.19 at most. On ten metallic faces two more held layers moved CO's and O's energies by 0.06 eV on average (2%), and by 0.13 at most.", "doubts": ["Some of these results are doubtful; see the notes after them."], "adsorption_energy_eV": {"r²SCAN+rVV10": -6.37, "rev-vdW-DF2": -5.37, "vdW-DF2": -4.4}, "agreement": "The 3 functionals agree on the sign. They span 1.97 eV, or 31% of r²SCAN+rVV10's value.", "lower_product_from_another_start": {"about": "So in r²SCAN+rVV10 the whole adsorbate is at best metastable. The barrier to this wasn't calculated and may be high, and other products may lie lower.", "binding": "It is split into O2Ru (bonded to the surface's Al and Ru) and 2 × O (bonded to the surface's Al and Ru). Within the adsorbate 2 Ru–O bonds opened.", "energy_from_the_same_zero_eV": {"r²SCAN+rVV10": -6.95, "rev-vdW-DF2": -6.47, "vdW-DF2": -5.92}}, "in_r²SCAN+rVV10": {"geometry": {"about": "A bond here is a distance within 0.4 Å of the sum of two covalent radii, or 0.3 Å with H.", "binding": "Its Ru is bonded to 2 Al and 2 Ru of the surface; 4 of its O are each bonded to 1 Al and 2 Ru of the surface.", "bonds_to_the_surface": {"adsorbate Ru (which had bonds to 4 O) to surface Al": {"ang": [2.34, 2.34], "bond_index_ICOBI": [0.26, 0.26]}, "adsorbate Ru (which had bonds to 4 O) to surface Ru": {"ang": [2.62, 2.62], "bond_index_ICOBI": [0.34, 0.34]}, "adsorbate O (which had bonds to 1 Ru) to surface Ru": {"ang": [2.08, 2.08, 2.08, 2.08, 2.11, 2.11, 2.11, 2.11], "bond_index_ICOBI": [0.35, 0.35, 0.35, 0.35, 0.38, 0.38, 0.38, 0.38]}, "adsorbate O (which had bonds to 1 Ru) to surface Al": {"ang": [2.01, 2.01, 2.02, 2.02], "bond_index_ICOBI": [0.41, 0.41, 0.41, 0.41]}}, "height_of_its_lowest_O_over_the_outermost_Al_and_Ru_ang": 1.36, "its_most_changed_bonds_free_and_adsorbed_ang": {"Ru–O": [[1.682, 2.052], [1.682, 2.052], [1.682, 2.051], [1.682, 2.051]]}, "largest_move_in_the_slab_but_for_H_ang": {"Al": 0.22}, "shortest_distance_to_its_periodic_images_ang": 6.36}, "parts_of_the_energy_eV": {"straining_the_slab": 0.74, "straining_the_adsorbate": 10.74, "between_its_periodic_images_without_the_slab": 0.0, "joining_the_two_in_those_shapes": -17.85}, "rVV10's_term_within_the_whole_eV": -0.58, "bader_charges_e": {"net_on_the_adsorbate's_atoms": -3.91, "at_its_closest_bonds_before_and_after": {"adsorbate Ru (which had bonds to 4 O)": [2.42, 0.53], "surface Ru": [-1.84, -0.79], "adsorbate O (which had bonds to 1 Ru)": [-0.61, -1.11], "surface Al": [1.72, 2.24]}}, "dipole_of_the_free_adsorbate_debye": 0.0, "work_function_clean_and_covered_eV": [4.82, 5.02], "d_band_centre_of_the_clean_site_from_the_fermi_level_eV": {"Ru": -0.92}, "vibrations": {"about": "Harmonic and unscaled. The slab is fixed but for atoms bonded to the adsorbate (unless 6.5 or more times as heavy as their partner), so some modes are partly the slab's. The zero-point change is with all of it fixed. The adsorbed list has only modes with over 12% of their kinetic energy on the adsorbate, so it may lack the Al–Ru stretching against the surface, in which mostly the slab's lighter atom moves. Modes against the surface are rough, and those under 100 cm⁻¹ aren't listed.", "free_per_cm": [987, 986, 986, 966, 363, 363, 363, 336, 336], "adsorbed_per_cm": [514, 502, 496, 478, 465, 442, 423, 423, 422, 380, 339, 314, 302, 290, 251, 240, 239, 211, 209, 189, 188, 184, 148, 147, 138, 132, 122, 118, 103], "change_of_zero_point_energy_on_adsorption_eV": -0.04}, "structure": {"about": "In Å, from the slab's nearest atom, with z along the outward normal.", "cell_ang": [[11.907, 0.0, 0.0], [-5.954, 8.42, 0.0], [0.0, 0.0, 23.0]], "adsorbate": ["Ru 1.69 0.00 1.61", "O 0.20 1.40 1.44", "O 3.19 1.40 1.44", "O 0.20 -1.39 1.44", "O 3.19 -1.39 1.44"], "nearest_atoms_of_the_slab": ["Al 0.00 0.00 0.00", "Al 3.39 0.01 0.00", "Ru 4.63 -2.15 0.14", "Ru -1.24 2.15 0.14", "Ru 4.63 2.16 0.15", "Ru -1.25 -2.15 0.15", "Ru 1.69 2.19 0.18", "Ru 1.69 -2.19 0.18", "Al 3.17 4.30 0.03", "Al 0.22 -4.29 0.03", "Al 0.22 4.31 0.02", "Al 3.17 -4.30 0.02", "Al 3.20 -2.11 -2.03", "Al 0.19 2.11 -2.03", "Al 0.19 -2.10 -2.03", "Al 3.20 2.11 -2.03", "Ru 1.69 0.00 -1.95", "Al 6.19 0.00 0.04", "Al -2.80 0.01 0.04"]}}, "as_the_other_functionals_relaxed_it": {"rev-vdW-DF2": {"lattice_longer_by_percent": 0.5, "bond_from_its_Ru_to_Al_ang": 2.35}, "vdW-DF2": {"lattice_longer_by_percent": 2.7, "bond_from_its_Ru_to_Al_ang": 2.41}}, "orbital_levels_from_the_vacuum_eV": {"about": "An empty level within 1.2 eV of the vacuum is left out.", "r²SCAN+rVV10": {"free_adsorbate": {"highest_filled": -9.23, "lowest_empty": -5.73}}}, "notes_on_the_results": {"doubts": ["It counts as whole, but has 4 Ru–O bonds stretched by over 18%, and so has gone part of the way to a reaction."]}, "runs_below": "They are those on the slab with its adsorbate, and any that ran out of memory. The references' had like inputs, and are left out with their warnings. The first steps were stopped after six on purpose, which the DFT code can call a failure.", "run_times": ["relaxations with a learned potential, and not DFT (69 atoms): 18 s on one shared H100.", "search for poses with the learned potential PET-MAD-S 1.6.0 and D3 (69 atoms): 700 s on 16 vCPUs (AMD EPYC).", "r²SCAN+rVV10 first steps from several poses in the DFT code, 4 runs (69 atoms): 180 to 521 s each on 8 vCPUs (AMD EPYC).", "r²SCAN+rVV10 relaxation, 3 runs (69 atoms): 132 to 254 s each on 8 vCPUs (AMD EPYC).", "r²SCAN+rVV10 forces at displaced structures, for vibrations, in the DFT code (69 atoms): 3,024 s on 8 vCPUs (AMD EPYC).", "r²SCAN+rVV10 single point, 2 runs (69 atoms): 192 to 543 s each on 8 vCPUs (AMD EPYC).", "rev-vdW-DF2 relaxation, 2 runs (69 atoms): 63 to 254 s each on 8 vCPUs (AMD EPYC).", "rev-vdW-DF2 single point, 2 runs (69 atoms): 45 to 61 s each on 8 vCPUs (AMD EPYC).", "vdW-DF2 relaxation, 2 runs (69 atoms): 137 to 198 s each on 8 vCPUs (AMD EPYC).", "vdW-DF2 single point, 2 runs (69 atoms): 73 to 82 s each on 8 vCPUs (AMD EPYC)."]}